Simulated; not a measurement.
{"material": "amorphous InTaO₄ on monolayer MoS₂", "family": "amorphous insulators on monolayer channels", "design": {"channel": "MoS2", "host": "In", "guest": "Ta", "share": 0.5, "nitrogen": 0}, "what": "one periodic stack of amorphous InTaO₄ and monolayer MoS₂, with two interfaces", "formula": "In19Mo12Ta19H8O80S24", "method": "A stack is periodic, with one perfect trigonal prismatic sheet of 12 formula units between the two faces of a film of the insulator. The film was melted and quenched alone by the learned potential PET-MAD, with every mass set to 25 u, and four hydrogens on each face, which extra anions balance (two H₂O in an oxide). Restraints kept it within 21 Å, the anions apart, and each hydrogen on an anion near its face. That potential, with D3's dispersion, laid the sheet on the film and set the stack's height. Then r²SCAN+rVV10 relaxed its atoms for up to about eight steps at Γ, and r²SCAN at one other k-point lined up the sheet and the film's middle by the potentials at their atoms. The insulator's edges are medians over 6 cells of the glass alone, which PET-MAD quenched and r²SCAN relaxed. They are from PBE0 with 1/ε∞ of exact exchange, in one snapshot of PET-MAD's zero-point and 300 K vibrations. The sheet is cut from the 2H crystal, as r²SCAN+rVV10 relaxes that. Its edges are the free sheet's in HSE06, each moved as spin–orbit coupling moves r²SCAN's. The code is our DFT code, but for the crystal, the spin–orbit shifts and the glass's ε∞, which are VASP's.", "check_against_measurements": {"summary": "This method failed its check, against 20 barriers for holes by photoemission on MoS₂ and WS₂ of one or more layers. A change of insulator was 1.31 eV off (root mean square), where 0.5 was allowed and predicting no change gives 1.28. The values were 1.0 eV off, and the worst, one each of TiO₂ and ZnO, 2.5 eV. Three changes of channel on silica were 0.95 eV off, against 0.57. Six conduction edges by internal photoemission were from 0.4 eV too low to 1.4 eV too high. These figures are from before hydrogen was tethered to the anions in the melt. The channel's gap, which the barrier for electrons subtracts, is unchecked, as are the density, the permittivity and the bonds.", "properties": {}}, "caveats": ["The barriers rest on the dipoles of the film's faces, which the potential and the assumed amount of hydrogen set, and the standard errors leave that out. The potential feels no long-range field, and nothing keeps a film unpolarised. So a stack's barriers are for the film's middle, between faces whose own can differ by 2 eV. An insulator that is grown on a sheet may meet it quite differently, and its screening of the sheet's gap isn't included.", "A stack has a gap if r²SCAN gives it over 0.3 eV at its one k-point. The others are averaged in, and the mean is unsound if they are the majority.", "By our own rule, a cell is partly crystallised if its cations' strongest Bragg peak is over half a perfect crystal's. Glassy ones have 0.15 to 0.4 of it, and some lie between.", "The hybrid's gaps of these glasses can miss those of real films by about 2 eV either way. Silica's is 9.9 eV against a measured 8.9 (Afanas'ev and Stesmans, 2000).", "The quick quench leaves defects in some films, such as molecules of water, or silicon with under four anions."], "this_stack": {"electron_barrier_ev": 0.573, "hole_barrier_ev": 2.054, "r2scan_gap_at_one_k_point_ev": 2.12}, "mean_of_all_stacks": {"electron_barrier_ev": 0.655, "hole_barrier_ev": 1.969, "percent_with_a_gap": 100.0}, "partly_crystallised": false, "strongest_bragg_peak_of_the_cations": 0.258, "closest_pair_across_without_hydrogen": {"atoms": "S–O", "angstrom": 2.94}, "hydrogens_on_no_anion": 0, "oxygens_with_two_or_more_hydrogens": 1, "quench_ps": 15.6, "structure_from_learned_potential": {"lattice_angstrom": [[11.0, 0.0, 0.0], [-5.5, 9.526, 0.0], [0.0, 0.0, 25.282]], "sites_fractional": [["Mo", 0.1912, 0.6763, 0.0498], ["S", 0.8586, 0.3437, 0.9887], ["S", 0.8586, 0.3425, 0.1117], ["Mo", 0.3571, 0.0088, 0.0498], ["S", 0.0246, 0.6757, 0.9883], ["S", 0.0261, 0.6773, 0.1116], ["Mo", 0.1912, 0.1753, 0.0498], ["S", 0.8587, 0.8428, 0.9881], ["S", 0.8604, 0.8447, 0.1106], ["Mo", 0.3574, 0.5086, 0.0501], ["S", 0.0252, 0.1763, 0.9882], ["S", 0.0256, 0.1767, 0.1111], ["Mo", 0.5242, 0.8441, 0.0496], ["S", 0.192, 0.5099, 0.9883], ["S", 0.1918, 0.51, 0.1116], ["Mo", 0.5244, 0.3427, 0.0503], ["S", 0.1915, 0.0091, 0.9881], ["S", 0.1914, 0.0095, 0.1113], ["Mo", 0.6925, 0.6767, 0.05], ["S", 0.3575, 0.3416, 0.9888], ["S", 0.3569, 0.342, 0.1116], ["Mo", 0.8583, 0.01, 0.0496], ["S", 0.5249, 0.6774, 0.9894], ["S", 0.5245, 0.6774, 0.1108], ["Mo", 0.6913, 0.1761, 0.0499], ["S", 0.3571, 0.8429, 0.9882], ["S", 0.3579, 0.843, 0.1113], ["Mo", 0.8597, 0.5102, 0.0506], ["S", 0.5243, 0.1763, 0.9886], ["S", 0.524, 0.1757, 0.1115], ["Mo", 0.0259, 0.8427, 0.0496], ["S", 0.6939, 0.5093, 0.9896], ["S", 0.6917, 0.5102, 0.1119], ["Mo", 0.0255, 0.3429, 0.0499], ["S", 0.6914, 0.0102, 0.988], ["S", 0.6906, 0.0092, 0.111], ["O", 0.6684, 0.9631, 0.6375], ["In", 0.1225, 0.2499, 0.6873], ["O", 0.2909, 0.3448, 0.4814], ["O", 0.7373, 0.234, 0.6902], ["Ta", 0.7533, 0.2752, 0.3596], ["O", 0.1925, 0.1468, 0.7361], ["O", 0.1137, 0.1586, 0.6129], ["O", 0.082, 0.3995, 0.6498], ["O", 0.4372, 0.509, 0.2199], ["Ta", 0.1064, 0.0053, 0.7922], ["O", 0.2903, 0.1563, 0.5335], ["O", 0.9388, 0.0237, 0.4217], ["In", 0.3595, 0.2755, 0.6021], ["O", 0.2978, 0.6909, 0.636], ["O", 0.5472, 0.7031, 0.4327], ["In", 0.9707, 0.3438, 0.5813], ["O", 0.1486, 0.4136, 0.7437], ["O", 0.9357, 0.2264, 0.5157], ["In", 0.33, 0.0949, 0.3406], ["O", 0.4835, 0.1791, 0.6194], ["O", 0.3357, 0.4949, 0.3533], ["O", 0.9606, 0.7452, 0.5634], ["O", 0.608, 0.3709, 0.8228], ["O", 0.9822, 0.9908, 0.5198], ["Ta", 0.6135, 0.1244, 0.6381], ["O", 0.5294, 0.4159, 0.5506], ["In", 0.7308, 0.3445, 0.757], ["O", 0.8152, 0.5156, 0.5099], ["Ta", 0.9708, 0.9297, 0.3646], ["O", 0.7394, 0.7196, 0.72], ["O", 0.1891, 0.9515, 0.6075], ["O", 0.5328, 0.5083, 0.8954], ["O", 0.8563, 0.5622, 0.7567], ["O", 0.6326, 0.7436, 0.8363], ["O", 0.6594, 0.9644, 0.4823], ["O", 0.518, 0.7961, 0.3202], ["O", 0.4495, 0.7059, 0.5432], ["O", 0.5025, 0.5262, 0.7782], ["O", 0.7092, 0.7157, 0.5336], ["O", 0.8987, 0.8751, 0.6422], ["O", 0.1273, 0.8971, 0.3645], ["In", 0.4516, 0.8136, 0.4713], ["O", 0.7949, 0.4596, 0.3554], ["Ta", 0.4281, 0.2691, 0.4727], ["O", 0.3535, 0.3897, 0.6638], ["O", 0.9282, 0.3084, 0.3204], ["Ta", 0.1282, 0.4295, 0.3394], ["O", 0.6524, 0.8985, 0.7499], ["Ta", 0.0019, 0.687, 0.8079], ["O", 0.8143, 0.7515, 0.4102], ["O", 0.2357, 0.831, 0.5093], ["In", 0.3444, 0.5163, 0.4358], ["O", 0.3223, 0.1629, 0.4165], ["O", 0.3565, 0.2452, 0.2883], ["O", 0.5552, 0.1697, 0.3547], ["O", 0.3719, 0.956, 0.2952], ["In", 0.9061, 0.6951, 0.6843], ["In", 0.7173, 0.1681, 0.501], ["O", 0.0279, 0.5616, 0.8529], ["O", 0.9026, 0.0753, 0.7041], ["O", 0.4082, 0.906, 0.4017], ["In", 0.7798, 0.8657, 0.4751], ["O", 0.0558, 0.0935, 0.3252], ["O", 0.1073, 0.3511, 0.4078], ["In", 0.7876, 0.5498, 0.4256], ["In", 0.0728, 0.2006, 0.4686], ["O", 0.9494, 0.0177, 0.8076], ["Ta", 0.4777, 0.7848, 0.6073], ["O", 0.3031, 0.5672, 0.831], ["Ta", 0.7478, 0.8846, 0.6866], ["O", 0.8185, 0.8539, 0.3164], ["Ta", 0.5082, 0.9534, 0.3359], ["O", 0.2616, 0.6462, 0.4476], ["O", 0.5725, 0.428, 0.4408], ["O", 0.2466, 0.1851, 0.8367], ["O", 0.1436, 0.6031, 0.3368], ["O", 0.5185, 0.1617, 0.4958], ["O", 0.3742, 0.6586, 0.7253], ["O", 0.0939, 0.3267, 0.8644], ["O", 0.734, 0.5561, 0.6335], ["O", 0.008, 0.6634, 0.4435], ["In", 0.8981, 0.1137, 0.2876], ["O", 0.5679, 0.5286, 0.3162], ["In", 0.5617, 0.5281, 0.6881], ["O", 0.5574, 0.3456, 0.719], ["Ta", 0.0517, 0.6788, 0.5181], ["In", 0.1869, 0.7477, 0.3949], ["O", 0.5805, 0.7128, 0.6467], ["O", 0.1064, 0.8674, 0.8414], ["O", 0.8586, 0.0769, 0.2109], ["In", 0.3978, 0.2741, 0.7731], ["O", 0.1822, 0.3742, 0.2771], ["Ta", 0.7151, 0.5641, 0.5583], ["O", 0.9049, 0.3173, 0.7922], ["Ta", 0.0381, 0.9681, 0.5883], ["In", 0.6259, 0.7075, 0.3567], ["O", 0.4736, 0.9831, 0.6934], ["Ta", 0.0952, 0.457, 0.812], ["Ta", 0.387, 0.4247, 0.2878], ["O", 0.0395, 0.6194, 0.6681], ["O", 0.4945, 0.9594, 0.5813], ["O", 0.4217, 0.8401, 0.8106], ["O", 0.7113, 0.0779, 0.327], ["Ta", 0.4541, 0.689, 0.7906], ["Ta", 0.1705, 0.5755, 0.6911], ["O", 0.0684, 0.5406, 0.5503], ["O", 0.3421, 0.0532, 0.7813], ["O", 0.641, 0.1309, 0.7908], ["In", 0.3543, 0.0138, 0.5527], ["O", 0.1307, 0.6301, 0.7643], ["O", 0.0346, 0.8359, 0.7478], ["O", 0.787, 0.269, 0.4291], ["Ta", 0.4672, 0.993, 0.7661], ["O", 0.6953, 0.7609, 0.2199], ["O", 0.7493, 0.232, 0.5823], ["O", 0.8343, 0.6594, 0.8472], ["In", 0.8253, 0.1053, 0.776], ["Ta", 0.6411, 0.5504, 0.8344], ["H", 0.7547, 0.746, 0.196], ["H", 0.5272, 0.5968, 0.2179], ["H", 0.7923, 0.9773, 0.2077], ["H", 0.7442, 0.7833, 0.254], ["H", 0.15, 0.3618, 0.896], ["H", 0.5236, 0.5791, 0.9153], ["H", 0.2013, 0.2374, 0.8483], ["H", 0.7222, 0.825, 0.8277]]}, "structure_after_r2scan": {"lattice_angstrom": [[11.0, 0.0, 0.0], [-5.5, 9.526, 0.0], [0.0, 0.0, 25.282]], "sites_fractional": [["Mo", 0.2003, 0.6657, 0.0462], ["S", 0.8673, 0.3328, 0.9845], ["S", 0.8668, 0.3318, 0.1084], ["Mo", 0.3666, 0.9992, 0.0461], ["S", 0.0335, 0.6654, 0.9844], ["S", 0.0344, 0.6662, 0.1081], ["Mo", 0.1995, 0.1648, 0.0465], ["S", 0.8669, 0.8324, 0.9843], ["S", 0.8682, 0.833, 0.1075], ["Mo", 0.3658, 0.4975, 0.0468], ["S", 0.0332, 0.165, 0.9846], ["S", 0.033, 0.1651, 0.1082], ["Mo", 0.5329, 0.834, 0.046], ["S", 0.2002, 0.4982, 0.9847], ["S", 0.1999, 0.4987, 0.1083], ["Mo", 0.5331, 0.3323, 0.0466], ["S", 0.2001, 0.9992, 0.9842], ["S", 0.2001, 0.9984, 0.1081], ["Mo", 0.7009, 0.6658, 0.0463], ["S", 0.3651, 0.3303, 0.9851], ["S", 0.3659, 0.3311, 0.1086], ["Mo", 0.8663, 0.9991, 0.0462], ["S", 0.5328, 0.6669, 0.9861], ["S", 0.5332, 0.6666, 0.1075], ["Mo", 0.7002, 0.1661, 0.0462], ["S", 0.366, 0.8328, 0.9841], ["S", 0.3665, 0.8328, 0.108], ["Mo", 0.8676, 0.4991, 0.0467], ["S", 0.5335, 0.1664, 0.9844], ["S", 0.5333, 0.1655, 0.1081], ["Mo", 0.0341, 0.8323, 0.046], ["S", 0.7017, 0.4986, 0.9852], ["S", 0.7004, 0.4992, 0.1084], ["Mo", 0.0332, 0.3318, 0.0465], ["S", 0.7002, 0.0, 0.9841], ["S", 0.6991, 0.999, 0.1077], ["O", 0.6688, 0.9688, 0.6374], ["In", 0.1215, 0.2546, 0.6888], ["O", 0.2914, 0.3528, 0.4861], ["O", 0.7381, 0.2426, 0.6899], ["Ta", 0.7476, 0.2725, 0.3605], ["O", 0.1936, 0.1522, 0.7371], ["O", 0.11, 0.1622, 0.6141], ["O", 0.082, 0.4043, 0.6504], ["O", 0.4423, 0.509, 0.2186], ["Ta", 0.1069, 0.0111, 0.7932], ["O", 0.2856, 0.1591, 0.5357], ["O", 0.9342, 0.0274, 0.4235], ["In", 0.3597, 0.2825, 0.6031], ["O", 0.2973, 0.6978, 0.6375], ["O", 0.5399, 0.7077, 0.4347], ["In", 0.9691, 0.3446, 0.5823], ["O", 0.1485, 0.4195, 0.7445], ["O", 0.9331, 0.2288, 0.5164], ["In", 0.3186, 0.0999, 0.3435], ["O", 0.4794, 0.1809, 0.62], ["O", 0.3358, 0.4954, 0.3547], ["O", 0.9571, 0.7467, 0.5633], ["O", 0.6097, 0.3761, 0.822], ["O", 0.9788, 0.9928, 0.5207], ["Ta", 0.6118, 0.1294, 0.6392], ["O", 0.5309, 0.4199, 0.5516], ["In", 0.7317, 0.3509, 0.757], ["O", 0.811, 0.5182, 0.5098], ["Ta", 0.9653, 0.9327, 0.3672], ["O", 0.7385, 0.7261, 0.721], ["O", 0.1851, 0.9525, 0.6093], ["O", 0.5277, 0.5046, 0.893], ["O", 0.8549, 0.5701, 0.7583], ["O", 0.6342, 0.7466, 0.8366], ["O", 0.6517, 0.9674, 0.4838], ["O", 0.5008, 0.7975, 0.3214], ["O", 0.4455, 0.7093, 0.5444], ["O", 0.5023, 0.5301, 0.7786], ["O", 0.7055, 0.7203, 0.5352], ["O", 0.8985, 0.881, 0.6435], ["O", 0.1197, 0.8974, 0.3676], ["In", 0.4419, 0.8171, 0.4731], ["O", 0.7914, 0.4577, 0.3552], ["Ta", 0.4239, 0.2737, 0.4744], ["O", 0.3517, 0.3966, 0.6642], ["O", 0.9244, 0.2964, 0.324], ["Ta", 0.1248, 0.4224, 0.3402], ["O", 0.6515, 0.9049, 0.7507], ["Ta", 0.003, 0.6931, 0.8097], ["O", 0.8067, 0.7537, 0.4101], ["O", 0.2331, 0.8326, 0.511], ["In", 0.3359, 0.5176, 0.4371], ["O", 0.3096, 0.1669, 0.4193], ["O", 0.3625, 0.2534, 0.2903], ["O", 0.547, 0.1699, 0.3583], ["O", 0.3551, 0.9585, 0.297], ["In", 0.9057, 0.701, 0.686], ["In", 0.7137, 0.1725, 0.5022], ["O", 0.028, 0.5661, 0.8539], ["O", 0.9016, 0.0821, 0.7053], ["O", 0.3963, 0.9066, 0.4034], ["In", 0.7709, 0.8677, 0.4759], ["O", 0.0543, 0.0949, 0.3269], ["O", 0.1104, 0.3488, 0.4098], ["In", 0.7821, 0.5517, 0.4247], ["In", 0.0733, 0.2004, 0.4718], ["O", 0.9491, 0.0225, 0.8087], ["Ta", 0.4771, 0.7905, 0.6082], ["O", 0.3023, 0.5714, 0.8322], ["Ta", 0.7467, 0.8909, 0.6879], ["O", 0.8087, 0.869, 0.3191], ["Ta", 0.493, 0.9564, 0.3368], ["O", 0.2522, 0.6464, 0.4496], ["O", 0.5682, 0.4296, 0.4413], ["O", 0.2479, 0.1904, 0.8378], ["O", 0.1336, 0.5929, 0.3386], ["O", 0.5122, 0.1641, 0.4966], ["O", 0.3732, 0.663, 0.7269], ["O", 0.093, 0.3285, 0.8641], ["O", 0.7342, 0.5635, 0.6344], ["O", 0.002, 0.665, 0.4438], ["In", 0.879, 0.0948, 0.2896], ["O", 0.5719, 0.5426, 0.3157], ["In", 0.5604, 0.5337, 0.6894], ["O", 0.5564, 0.3504, 0.7187], ["Ta", 0.048, 0.6795, 0.5182], ["In", 0.1784, 0.7439, 0.3945], ["O", 0.5803, 0.7198, 0.6483], ["O", 0.1092, 0.8742, 0.8421], ["O", 0.8556, 0.0733, 0.2119], ["In", 0.4001, 0.279, 0.7746], ["O", 0.1888, 0.3831, 0.277], ["Ta", 0.7162, 0.5705, 0.5592], ["O", 0.9047, 0.3236, 0.792], ["Ta", 0.0366, 0.9726, 0.5894], ["In", 0.6147, 0.7149, 0.3579], ["O", 0.4766, 0.9895, 0.6946], ["Ta", 0.0949, 0.4616, 0.8132], ["Ta", 0.3907, 0.432, 0.2875], ["O", 0.0376, 0.6235, 0.669], ["O", 0.493, 0.9643, 0.5821], ["O", 0.4245, 0.8452, 0.8127], ["O", 0.6965, 0.0772, 0.3262], ["Ta", 0.4532, 0.6923, 0.7921], ["Ta", 0.1691, 0.5802, 0.6917], ["O", 0.0626, 0.5411, 0.5511], ["O", 0.3436, 0.0576, 0.782], ["O", 0.6414, 0.137, 0.7912], ["In", 0.3501, 0.0163, 0.5544], ["O", 0.1297, 0.6346, 0.7653], ["O", 0.0351, 0.8425, 0.7489], ["O", 0.783, 0.2695, 0.43], ["Ta", 0.4688, 0.9968, 0.7677], ["O", 0.7038, 0.758, 0.2182], ["O", 0.7469, 0.2362, 0.5829], ["O", 0.8373, 0.6665, 0.8492], ["In", 0.8261, 0.1107, 0.7782], ["Ta", 0.6447, 0.5563, 0.8346], ["H", 0.767, 0.7399, 0.1976], ["H", 0.5315, 0.5973, 0.2152], ["H", 0.7952, 0.9736, 0.2054], ["H", 0.7422, 0.7762, 0.254], ["H", 0.1387, 0.3606, 0.8981], ["H", 0.5233, 0.5738, 0.9163], ["H", 0.2036, 0.2432, 0.8502], ["H", 0.7241, 0.8302, 0.8304]]}, "definitions": "The barrier for holes is the channel's valence edge less the insulator's, and that for electrons is the insulator's conduction edge less the channel's. By our own rule, the glass's valence edge passes over one filled level for every 20 anions, which in oxides usually puts it 0.2 to 0.7 eV under the highest, and with nitrogen can put it further. Its conduction edge passes over up to as many empty levels that are spread over fewer than ten atoms.", "run_times": ["r²SCAN and HSE06 on the channel in our DFT code, 2 runs (3 to 12 atoms): 8 to 30 s each on 16 vCPUs (AMD EPYC, Intel Xeon).", "melt, quench and vibrations of the glass with PET-MAD, 6 runs (108 atoms): 1,815 to 2,124 s each on 4 vCPUs (AMD EPYC).", "r²SCAN relaxation of the glass in our DFT code, 6 runs (108 atoms): 241 to 476 s each on 16 vCPUs (AMD EPYC).", "levels of the glass in our DFT code, once with HSE06 and twice with dielectric-dependent PBE0, 6 runs (108 atoms): 308 to 527 s each on 16 vCPUs (AMD EPYC, Intel Xeon).", "melt and quench of the film with PET-MAD, 16 runs (126 atoms): 1,960 to 2,379 s each on 4 vCPUs (AMD EPYC).", "relaxation of the sheet on the film with PET-MAD and D3, 16 runs (162 atoms): 306 to 633 s each on 4 vCPUs (AMD EPYC, Intel Xeon).", "r²SCAN+rVV10 relaxation of the stack in our DFT code, 16 runs (162 atoms): 56 to 187 s each on 16 vCPUs (AMD EPYC, Intel Xeon)."]}